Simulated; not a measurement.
{"formula": "CaYAuZn", "space_group": "P4mm", "property": "plasma frequency and Fermi velocity", "method": {"name": "r²SCAN", "program": "The DFT code and BoltzTraP2 26.3.1", "known_error": "In our tests on 28 metals, its plasma frequencies missed the measured ones by 13% in the median and were mostly too high, most of all in the magnets Fe and FeSn, at 1.7 and 2.6 times the measured."}, "notes": ["BoltzTraP2 interpolated the bands from 500 irreducible k-points. The sums over the Fermi surface are at 300 K, without spin–orbit coupling. The plasma frequency is Drude's, unscreened. All electrons are taken to have one mean free path λ, which isn't calculated. Correlations that make electrons heavier are left out."], "values": {"plasma_frequency_eV": 4.22, "rms_fermi_velocity_1e5_m_per_s": 5.29, "resistivity_times_mean_free_path_1e-16_ohm_m2": 15.4, "lowest_plasma_frequency_eV": 3.56, "highest_plasma_frequency_eV": 4.51, "resistivity_times_mean_free_path_along_best_axis_1e-16_ohm_m2": 13.9, "resistivity_times_mean_free_path_along_worst_axis_1e-16_ohm_m2": 19.6}, "structure": {"cell": {"a": 3.608, "c": 7.204}, "sites": [["Ca", "1a", 0, 0, 0], ["Y", "1a", 0, 0, 0.4948], ["Au", "1b", 0.5, 0.5, 0.2706], ["Zn", "1b", 0.5, 0.5, 0.7296]], "relaxed_in": "r²SCAN", "starting_structure": "a calculated one from the Alexandria database"}, "ground_state": {"method": "r²SCAN", "program": "dft", "energy_above_hull_meV_per_atom": 50, "magnetic_order": "none"}, "notes_on_the_results": {"notes": ["The plasma frequency is 4.51 eV in the ab plane and 3.56 along c, with a root mean square of 4.22. On their own k-mesh, these sums have 0.57 states per eV and atom at the Fermi level.", "The resistivity times λ is 13.9 × 10⁻¹⁶ Ω m² in the ab plane and 19.6 along c, with a harmonic mean of 15.4."]}, "run_times": {"this_property": ["r²SCAN single point with band energies, 5 runs (4 atoms, 486 k-points): from 12 s (bands at 90 k-points) to 28 s (bands at 320 k-points) on 4 vCPUs (AMD EPYC), summing to 1.8 min.", "BoltzTraP2, band interpolation and Boltzmann transport, 3 runs (4 atoms, 5 bands): from 9 s (90 irreducible k-points) to 13 s (216 irreducible k-points) on 4 vCPUs (Intel Xeon), summing to 32 s.", "Together these used 9.3 vCPU-minutes."]}}